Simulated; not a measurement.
{"formula": "Sc8CTe3S3", "space_group": "R-3m", "property": "optical response and colour of a metal", "method": {"name": "r²SCAN", "program": "dft", "known_error": "In our tests on 21 metals, its reflectance near 633 nm missed the measured one by 4 percentage points in the median, but by 19 to 28 in copper, TiN and AuAl₂, and in an earlier test by 38 in VN."}, "notes": ["The spectrum is that of independent particles, without local fields or spin–orbit coupling. The free electrons' damping isn't calculated, but taken as 0.1 eV. The transitions between bands are smeared by 0.1 eV, and their lifetimes, which would smooth peaks and dips, are left out.", "A reflectance is a flat surface's at normal incidence, and the colour is that of its mirror reflection in daylight. They and ε are means over polarisations. The film is free-standing and has that mean ε, and the sunlight is AM1.5G. The sphere is far smaller than the wavelength, and a value for a range is a mean over photon energy. The dip is the lowest clear local minimum from 390 to 750 nm, and its place is only rough.", "The lowest plasmon is taken as the first energy at which ε₁ rises through zero with an ε₂ under 2, or under 5 if that zero is sharp. The strongest peak of energy loss can lie far higher. Over 8 eV ε₁ often grazes zero, so the plasmon can be many eV wide, and another zero could have counted. Its energy hasn't been tested against measurement."], "structure": {"cell": {"a": 7.544, "c": 19.859}, "sites": [["Sc", "6c", 0, 0, 0.269], ["Sc", "18h", 0.1478, 0.8522, 0.0619], ["C", "3a", 0, 0, 0], ["Te", "9d", 0.5, 0, 0.5], ["S", "9e", 0.5, 0, 0]], "relaxed_in": "r²SCAN", "starting_structure": "a calculated one from the Alexandria database"}, "values": {"unscreened_plasma_energy_of_free_electrons_eV": 2.35, "least_unscreened_plasma_energy_over_polarisations_eV": 1.44, "polarisation_of_plasmon_and_onset": "across c", "lowest_plasmon_eV": 17.18, "interband_onset_eV": null, "reflectance_percent": {"450 nm": 31, "550 nm": 32, "633 nm": 38, "650 nm": 40}, "permittivity_at_633_nm": {"ε1": 1.8, "ε2": 8.2}, "dip_in_reflectance": {"wavelength_nm": 490, "reflectance_percent": 28}, "interband_ε2": {"0.5 eV": 26, "0.75 eV": 31, "1 eV": 21, "1.25 eV": 15, "1.5 eV": 10, "2 eV": 7.8, "3 eV": 7.7, "5 eV": 6.7}, "colour_CIELAB": {"L*": 63, "a*": 6, "b*": 2, "C*": 6}, "sunlight_absorbed_by_an_opaque_piece_percent": 56, "daylight_through_a_10_nm_film_percent": 49, "width_of_hyperbolic_range_eV": 0.0, "absorption_of_a_small_sphere_in_water_um2_per_um3": {"400 to 700 nm": 20, "700 to 1350 nm": 9.4}, "mean_interband_ε2_from_800_to_2500_nm": 21}, "ground_state": {"method": "r²SCAN", "program": "dft", "energy_above_hull_meV_per_atom": 84, "magnetic_order": "none"}, "notes_on_the_results": {"notes": ["The free electrons' plasma energy is 2.35 eV (2.7 across c and 1.4 along c). The plasmon is given for light polarised across c, where the crystal conducts best. That polarisation's ε₁ first rises through zero at 0.49 eV, but with an ε₂ of 37 that is too damped to count as a plasmon. The lowest zero that is sharp, or has little loss, is the plasmon at 17.18 eV.", "Up to 8 eV, the mean ε₂ of the transitions between bands has a local peak of 34 at 0.6 eV. For light polarised across c, the ε₂ of the transitions between bands is already over 1 at 0.3 eV, the lowest energy that is looked at, so no onset is given. A clear window, in which it stays under 1 just above the plasmon, is looked for only where the plasmon lies under 5 eV.", "At 633 nm, by axis, ε is −0.67 + 6.0i across c and 6.8 + 12i along c. Depending on the polarisation, it reflects 36% across c and 40% along c, a contrast of 4 points.", "Between 0.5 and 5 eV, a small sphere of it in water absorbs with its most prominent peak at 1.96 eV, where its cross-section for each volume is 22 μm² per μm³ and ε is −0.66 + 6.0i for the polarisation that absorbs most. By 5 eV that cross-section has risen further, to 43. The sphere's plasmon needs ε₁ near −3.5 and a small ε₂.", "From 0.67 eV to 2.01 eV, ε₁ is negative for one polarisation and positive for another, and that is the widest of several such stretches. But to count as hyperbolic it has to be larger in size than ε₂ in both, and no such range is 0.05 eV wide. Within that stretch it comes nearest at 1.28 eV, where ε is −10 + 14i across c and 12 + 13i along c."]}, "run_times": {"this_property": ["r²SCAN single point with independent-particle optics (15 atoms, 6×6×6 k-mesh, 213 bands, k·p interpolation between the k-points): 3.4 min on 4 vCPUs (Intel Xeon)."]}}